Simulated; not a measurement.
{"formula": "Sc3Mg2Pd3", "space_group": "Immm", "property": "relaxed structure and formation energy", "method": {"name": "r²SCAN", "program": "dft", "known_error": "On alloys and other crystals with few anions or none in our tests, it missed measured formation enthalpies by 0.05 eV per atom and volumes by 1.5% on average. Its competing phases and elements may have used any of our builds. Put on one zero, their energies agreed within 0.13 meV per atom in nine of ten, but about one magnetic run in fifty ended in another state."}, "notes": ["A learned potential took the relaxation's first steps, and DFT finished it. No distortion of lower symmetry was looked for, except any that an order of spins or orbitals brings, so the crystal may be unstable against one.", "The hull is built from a list of measured and predicted phases of these elements, in the same method. Most of those were relaxed by a learned potential and then loosely by DFT, which in a few left the potential's cell as it was.", "In our tests the cohesive energies of 22 transition metals missed by 0.4 eV per atom on average, and a compound carries its elements' errors in proportion.", "The states at the Fermi level are averaged over about 0.1 eV.", "A label such as Sc1 counts that element's sites, in the structure's order.", "The formation energy is relative to hcp Sc (ferromagnetic in r²SCAN, unlike the real metal; the moments lower that metal by about 40 meV per Sc atom), hcp Mg and fcc Pd (ferromagnetic in r²SCAN, unlike the real metal; the moments lower that metal by about 10 meV per Pd atom)."], "values": {"formation_energy_eV_per_atom": -0.658, "energy_above_hull_meV_per_atom": 36, "cohesive_energy_eV_per_atom": 4.13, "band_gap_eV": 0.0, "states_at_fermi_level_per_eV_per_atom": 0.52, "unenhanced_sommerfeld_coefficient_mJ_per_K2_per_mol_of_atoms": 1.24, "density_g_per_cm3": 5.51, "volume_Å3_per_atom": 18.95, "magnetic_order": "none", "dimensions_of_bonding": 3, "is_polar": false, "nearest_neighbours_Å": {"Mg–Pd": 2.77, "Sc–Pd": 2.77}, "neighbours": {"Sc1": "8 Pd (4 at 2.77 and 4 at 2.87 Å) and 6 Sc (2 at 3.25 and 4 at 3.31 Å)", "Sc2": "6 Pd (2 at 2.83 and 4 at 2.87 Å), 4 Mg (2 at 3.21 and 2 at 3.45 Å) and 4 Sc (2 at 3.25 and 2 at 3.31 Å)", "Mg": "2 Pd at 2.77 Å, 6 Mg (4 at 3.00 and 2 at 3.25 Å) and 4 Sc (2 at 3.21 and 2 at 3.45 Å)", "Pd1": "8 Sc (4 at 2.83 and 4 at 2.87 Å) and 6 Pd (2 at 3.25 and 4 at 3.26 Å)", "Pd2": "6 Sc (2 at 2.77 and 4 at 2.87 Å), 2 Mg at 2.77 Å and 4 Pd (2 at 3.25 and 2 at 3.26 Å)"}, "lowest_mixture_of_other_formulas": [{"formula": "Sc2MgPd2", "space_group": "P4/mbm", "share_of_atoms": 0.893, "formation_energy_eV_per_atom": -0.738, "structure_is_from": "OQMD"}, {"formula": "ScMg4Pd", "space_group": "Cmmm", "share_of_atoms": 0.107, "formation_energy_eV_per_atom": -0.326, "structure_is_by_analogy": true}], "energy_above_that_mixture_meV_per_atom": 36}, "structure": {"cell": {"a": 3.251, "b": 4.731, "c": 19.712}, "sites": [["Sc", "2a", 0, 0, 0], ["Sc", "4j", 0.5, 0, 0.3824], ["Mg", "4i", 0, 0, 0.228], ["Pd", "2c", 0.5, 0.5, 0], ["Pd", "4j", 0.5, 0, 0.1139]], "relaxed_in": "r²SCAN", "before_relaxation": {"source": "a calculated one from the Alexandria database", "space_group": "Immm", "cell": {"a": 3.258, "b": 4.767, "c": 19.758}, "sites": [["Sc", "2a", 0, 0, 0], ["Sc", "4j", 0.5, 0, 0.382], ["Mg", "4i", 0, 0, 0.2293], ["Pd", "2c", 0.5, 0.5, 0], ["Pd", "4j", 0.5, 0, 0.115]]}}, "notes_on_the_results": {"notes": ["Another structure of this formula, one from Alexandria in space group P6_3/mcm, lies 34 meV per atom below the crystal. That structure has a formation energy of −0.692 eV per atom and 18.8 Å³ per atom, and is listed with 16 atoms in its primitive cell. On its own mesh of k-points, that structure's gap is zero in r²SCAN.", "No lower state came from starting with parallel or opposed spins."]}, "run_times": {"relaxation_and_ground_state": ["The learned potential PET-MAD, first guess at the structure, which DFT may not use (8 atoms): 20 s on 4 vCPUs (AMD EPYC).", "r²SCAN single point, 8 runs (8 atoms): from 12 s (288 k-points, light settings) to 30 s (288 k-points, spin-polarised, light settings) on 4 vCPUs, summing to 2.7 min.", "r²SCAN single point, 4 runs (16 atoms, spin-polarised, light settings): from 8 s to 26 s (both of those: 120 k-points) on 16 vCPUs (Intel Xeon), summing to 78 s.", "r²SCAN relaxation, 2 runs (8 atoms, 5 steps): 8 s (336 k-points) and 26 s (640 k-points) on 16 vCPUs (Intel Xeon).", "r²SCAN single point with band energies (8 atoms, 336 k-points, bands at 286 k-points): 14 s on 16 vCPUs (Intel Xeon).", "Together these used 46 vCPU-minutes."]}}